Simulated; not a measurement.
{"formula": "VP3O9", "space_group": "Cc", "property": "refractive index and optical absorption", "method": {"name": "r²SCAN+U by independent particles, moved to HSE06's gap, without excitons, local fields, phonons or spin–orbit coupling", "program": "dft", "known_error": "We have no test on magnets, and in our tests on 54 other crystals with direct gaps over 1.2 eV, it missed the refractive index measured below the gap by 3% on average."}, "notes": ["The onsets share the error of HSE06's gap. In our tests on seven magnetic oxides of Ti or V, HSE06's gap was 0.9 to 2.2 eV wider than the measured one.", "Coordinates of k are in the reciprocal axes of the conventional cell.", "The remaining notes are on the crystal's structure and ground state.", "In our tests on oxides, the gap in r²SCAN with a U missed measured ones by 0.5 eV on average, and was about as often too wide as too narrow.", "r²SCAN+U can choose the wrong magnetic order, or give one to a crystal that really has none."], "caution": "Some of these results are doubtful; see the notes after them.", "structure": {"cell": {"a": 13.242, "b": 19.169, "c": 9.473, "beta": 127.19}, "sites": [["V", "4a", 0, 0.0796, 0], ["V", "4a", 0.0034, 0.4116, 0.0035], ["V", "4a", 0.4812, 0.2553, 0.9666], ["P", "4a", 0.1287, 0.1958, 0.303], ["P", "4a", 0.1294, 0.1365, 0.8091], ["P", "4a", 0.146, 0.4728, 0.8382], ["P", "4a", 0.2253, 0.3552, 0.7098], ["P", "4a", 0.2529, 0.3135, 0.2546], ["P", "4a", 0.2653, 0.0197, 0.7743], ["P", "4a", 0.348, 0.1369, 0.6541], ["P", "4a", 0.3522, 0.1978, 0.1529], ["P", "4a", 0.3651, 0.4691, 0.6807], ["O", "4a", 0.0179, 0.214, 0.2987], ["O", "4a", 0.0283, 0.1094, 0.818], ["O", "4a", 0.0476, 0.4644, 0.8666], ["O", "4a", 0.0914, 0.1703, 0.6419], ["O", "4a", 0.0987, 0.163, 0.1381], ["O", "4a", 0.1295, 0.4695, 0.2211], ["O", "4a", 0.1288, 0.3086, 0.5641], ["O", "4a", 0.1343, 0.3374, 0.083], ["O", "4a", 0.1534, 0.0183, 0.1232], ["O", "4a", 0.1548, 0.4007, 0.7652], ["O", "4a", 0.22, 0.2609, 0.3525], ["O", "4a", 0.2177, 0.1445, 0.4625], ["O", "4a", 0.2171, 0.1897, 0.9669], ["O", "4a", 0.2282, 0.076, 0.8579], ["O", "4a", 0.2639, 0.4083, 0.6202], ["O", "4a", 0.2824, 0.4761, 0.0251], ["O", "4a", 0.3285, 0.0616, 0.7017], ["O", "4a", 0.3343, 0.2702, 0.2151], ["O", "4a", 0.3403, 0.3667, 0.3878], ["O", "4a", 0.34, 0.324, 0.873], ["O", "4a", 0.3565, 0.1887, 0.7781], ["O", "4a", 0.3678, 0.0209, 0.4307], ["O", "4a", 0.374, 0.1422, 0.278], ["O", "4a", 0.3978, 0.499, 0.8497], ["O", "4a", 0.4524, 0.2095, 0.1293], ["O", "4a", 0.4557, 0.1355, 0.6435], ["O", "4a", 0.4736, 0.4459, 0.6845]], "relaxed_in": "r²SCAN+U (U = 1 eV on V)", "starting_structure": "a measured one from the Crystallography Open Database"}, "values": {"refractive_index_at_long_wavelengths": 1.64, "electronic_permittivity": 2.69, "refractive_index_at_589_nm": 1.66, "refractive_index_at_589_nm_by_polarisation": {"along b": 1.64, "along c": 1.66, "perpendicular to the bc plane": 1.67}, "birefringence_at_long_wavelengths": 0.02, "birefringence_at_589_nm": 0.023, "abbe_number": 51, "onset_of_direct_absorption_at_1_per_μm_eV": 3.51, "onset_above_band_gap_eV": 0.18, "onset_of_direct_absorption_at_10_per_μm_eV": 5.74, "direct_absorption_at_589_nm_per_μm": 0, "efficiency_of_an_ideal_solar_cell_0.5_μm_thick_by_direct_absorption_percent": 0.9}, "ground_state": {"method": "r²SCAN+U", "program": "dft", "energy_above_hull_meV_per_atom": 0, "magnetic_order": "ferromagnetic", "kind_of_order_is_decided_in_this_method": false}, "notes_on_the_results": {"notes": ["Every transition is moved up by 1.70 eV, which makes the least direct gap 3.33 eV, as in HSE06. That is also its band gap.", "The transition across r²SCAN+U's least direct gap, at the zone-boundary point k = (0, 1, 0), is forbidden or nearly so: its Kane energy 2|p|²/m is under 0.01 eV. No transition at that point up to 3.0 eV higher has a mean Kane energy of 1 eV.", "The polarisations' onsets lie close together: their spread, from where one reaches 1 per μm to where all do, is 0.06 eV.", "Up to 10 eV, the mean ε₂, smoothed, has peaks of 0.18 at 3.6 eV, 0.69 at 5.8 eV, 0.63 at 7.1 eV and 1.6 at 8.7 eV.", "The shift exceeds the gap that it corrects, so the strength of the absorption near the edge is uncertain. Where that absorption is strong, the index is uncertain too, even at long wavelengths. In a magnet one shift for all transitions is crude, and those within an ion's own shell, which colour many such crystals, are missing.", "The remaining notes are on the crystal's structure and ground state.", "The magnetic order is undecided, since the lowest states are too close to rank with confidence."]}, "run_times": {"this_property": ["HSE06 single point with band energies (78 atoms, 6 k-points, bands at 4 k-points, spin-polarised): 4.2 min on 32 vCPUs (AMD EPYC).", "r²SCAN+U single point with independent-particle optics (78 atoms, 48 k-points, 243 empty bands, spin-polarised): 58 min on 32 vCPUs (AMD EPYC).", "r²SCAN+U single point with independent-particle optics (78 atoms, 48 k-points, 1 k-point for the optics, 136 empty bands, spin-polarised): 15 min on 16 vCPUs (AMD EPYC).", "Together these used 37 vCPU-hours."]}}